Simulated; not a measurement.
{"formula": "La2Pt8Si", "space_group": "Amm2", "property": "electric field gradients and quadrupole couplings", "method": {"name": "r²SCAN", "program": "dft", "known_error": "These runs use's own PAW data, which differ from the ground state's."}, "notes": ["The gradients are for atoms at rest. Vzz is the tensor's principal value of largest size. A coupling is the size of eQVzz/h, for the isotope's tabulated quadrupole moment Q (Stone, IAEA, INDC(NDS)-0833, 2021). A site's number counts its element's sites in the structure's order.", "Spin–orbit coupling is left out, which can move the gradients at and beside Pt. In our tests it moved some heavy elements' by next to nothing, and Bi's in Bi₂Se₃ by over half."], "caution": "Some of these results are doubtful; see the notes after them.", "structure": {"cell": {"a": 4.275, "b": 17.73, "c": 5.445}, "sites": [["La", "4d", 0, 0.1234, 0], ["Pt", "2a", 0, 0, 0.4925], ["Pt", "2b", 0.5, 0, 0.8557], ["Pt", "4d", 0, 0.2009, 0.5022], ["Pt", "4e", 0.5, 0.111, 0.4981], ["Pt", "4e", 0.5, 0.2504, 0.2541], ["Si", "2b", 0.5, 0, 0.2728]], "relaxed_in": "r²SCAN", "starting_structure": "a calculated one, made by putting other elements into a structure from the Materials Project or the Crystallography Open Database and relaxing it with the learned potential PET-OMat"}, "values": {"sites": {"La": {"Vzz_1e21_V_per_m2": 5.64, "asymmetry": 0.11, "isotope": "139La", "quadrupole_coupling_size_MHz": 28.1, "highest_NQR_line_MHz": 6.01}, "Pt1": {"Vzz_1e21_V_per_m2": 14.1, "asymmetry": 0.92, "Vzz_axis": "along c"}, "Pt2": {"Vzz_1e21_V_per_m2": -21.9, "asymmetry": 0.56, "Vzz_axis": "along c (towards a neighbouring Si)"}, "Pt3": {"Vzz_1e21_V_per_m2": -26.1, "asymmetry": 0.34, "Vzz_axis": "along a"}, "Pt4": {"Vzz_1e21_V_per_m2": 15.8, "asymmetry": 0.71, "Vzz_axis": "along c"}, "Pt5": {"Vzz_1e21_V_per_m2": -20.7, "asymmetry": 0.94, "Vzz_axis": "at 53° to its shortest bond (to Pt)"}, "Si": {"Vzz_1e21_V_per_m2": 2.91, "asymmetry": 0.85}}}, "ground_state": {"method": "r²SCAN", "program": "dft", "energy_above_hull_meV_per_atom": 0, "magnetic_order": "none"}, "notes_on_the_results": {"notes": ["At Pt1, a coarser mesh of k-points changes the gradient by 7%.", "By Löwdin's projections in the DFT code, Pt2's d orbitals hold 9.03 electrons, and dxy + dx²−y² − (dxz + dyz)/2 − dz² is +0.16, with z along the axis of Vzz; Pt3's d orbitals hold 8.96 electrons, and dxy + dx²−y² − (dxz + dyz)/2 − dz² is +0.17, with z along the axis of Vzz; Pt5's d orbitals hold 8.98 electrons, and dxy + dx²−y² − (dxz + dyz)/2 − dz² is +0.12, with z along the axis of Vzz. These counts move charge from anions to cations, so they compare only between sites with like neighbours, and to about 0.03 electron. A positive imbalance makes Vzz more positive, but uneven p orbitals, which aren't counted, often outweigh it.", "The gradient at Pt1, Pt2, Pt3, Pt4 and Pt5 is what is left of large parts that cancel.", "At La and Si, a coarser mesh of k-points may change the gradient by up to a quarter, or by 0.04 × 10²¹ V/m² where it is small.", "We haven't compared a gradient at Pt1, Pt2, Pt3, Pt4 and Pt5 with measurement, so the known error doesn't cover it.", "Where the asymmetry is near 1, Vzz's sign and axis say little."]}, "run_times": {"this_property": ["r²SCAN single point with electric field gradients (11 atoms, 936 k-points): 3.8 min on 4 vCPUs (Intel Xeon).", "r²SCAN single point with electric field gradients on a coarser k-mesh as a check (11 atoms, 432 k-points): 2.3 min on 4 vCPUs (Intel Xeon).", "r²SCAN single point (11 atoms, 432 k-points): 2.0 min on 4 vCPUs (AMD EPYC).", "Together these used 33 vCPU-minutes."]}}